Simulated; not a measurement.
{"what": "Modifying a surface, as before an etch: added F, on Mo(110), with half a layer of O in threefold hollows (2×1)", "coverage": "12 F atoms in the cell, which is 10.7 per nm², or 3/4 for each (1×1) cell of the unreconstructed face", "series": "The coverage changes, through 4, 8, 12, 16 and 24 in the cell.", "method": "Plane-wave PAW DFT in our DFT code, with a smooth cutoff centred on 570 eV, a Γ-centred 3×3 mesh, a dipole correction, and Gaussian smearing of 0.2 eV, extrapolated to zero. Slabs and gases were relaxed in r²SCAN+rVV10. RPBE and rev-vdW-DF2 are single points on the r²SCAN+rVV10 structures and lattice, and of those only rev-vdW-DF2 has dispersion. The cell keeps the untreated lattice, so a modified layer can be strained. Energies have no zero-point, thermal or spin–orbit terms, and none is a barrier. Each slab's energy had a search for lower electronic states, spin-polarised ones included. Each gas is the lowest of a few shapes, in each functional's own lowest spin, which needn't be the measured ground state.", "starting_surface": "Mo₆₄O₈, over 111.8 Å². The slab was cut from the bulk crystal, with 4 atomic layers. The lowest 2 are held at the bulk's places. The pattern of O is borrowed from W(110).", "search": "Basin hopping with short anneals, on the learned potentials PET-MAD-XS and PET-MAD-S (1.6), which have no spin, tried 14,341 structures, with the added atoms on the surface, in its bonds and beneath it. From the lowest, 200 more were tried on another learned potential. The lowest structures on like materials and with other added elements were also tried here, first on a learned potential. The surface's own atoms could move, but none was added or lost. A structure didn't count if a molecule had come off, if two like added atoms had bonded, if one lay among the held atoms, or if it stood over 6 Å above the starting top. DFT calculated 19 of them and relaxed 6, with PET-MAD-S choosing the optimiser's steps. DFT ranked them without spin, apart from the few that had a search for lower states, and then tried 17 of the others again with spin. The lowest in this cell needn't be the real surface's form, nor one that it can reach.", "known_errors": "This kind's check against measurements passed for structures, and missed for energies and levels. In r²SCAN+rVV10, 25 bond lengths of adatoms on metals, Si and Ge were off by a mean 1.3% (0.03 Å), and the commonest site was right in all 30 layers, though for I on Ni(100) the lowest structure was a rebuilt one, and not the measured overlayer. It overbound H, O, Cl and I on metals by a mean 12% of the bond to the free atom (0.41 eV in 14 cases, against a mark of 8%), and by 28% in the four with a halogen. On those 14, rev-vdW-DF2 erred by 12% and RPBE by 5%. They take the lowest calculated coverage, which can be below the measured one. In r²SCAN+rVV10, eight changes of a work function, ionisation energy or electron affinity were off by a mean 38% (0.51 eV, against a mark of 25%), and 11 of 12 measured signs were right. The largest error was 87% (2.6 eV), for O on diamond, where the search found a rebuilt layer that the real surface needn't have. Against nine measured enthalpies of reactions among main-group gases, the bare electronic energies were off by a mean 2% (0.16 eV) in r²SCAN+rVV10, 8% in RPBE, 5% in rev-vdW-DF2 and 2% in HSE06. Against four of tungsten's fluorides, which also lack spin–orbit coupling, r²SCAN+rVV10 overbound by a mean 7% (0.9 eV). Removal energies haven't been checked against measurements, and aren't etch rates. They can jump by several eV between coverages, with how well the hole heals. Of about 1,600 whose remaining atoms another calculation also reached, a fifth were over 10% lower with the rest in its lowest known form. RPBE's removal energies can be far below the others'. In one test each on Si, TiN and HfO₂, relaxing the slabs in RPBE at its own volume raised them by 1, 5 and 19% (up to 0.65 eV), which closed under a fifth of that difference. A second search, twice as hard and from another seed, ended over 0.05 eV a cell above or below the first in 3 of 78 plain overlayers, and in 33 of 76 rebuilt layers. Those 33 differed by a median 3% of the mean reaction energy (0.04 eV), and four by over 10%. On the same structures and one k-point, VASP differed from our DFT code by a mean 0.7% in both 173 reaction energies (0.01 eV) and 100 removal energies (0.03 eV). Lower structures can still have been missed. A rebuilt layer's shift of levels depends on the structure that its search ended in, which all the methods share. In 76 such layers a second search moved it by a mean 22% (0.24 eV) in r²SCAN+rVV10, and by up to 2 eV, with a change of sign. It moved 78 plain overlayers' shifts by a mean 4%, and seven of those by 0.05 to 0.5 eV.", "lowest_structure_in_r²SCAN+rVV10": "Back bonds broken in the cell: 10. Added atoms that lie beneath a neighbour: 2. The starting surface's adsorbed O counts among its own atoms, so an O's hop to another site also breaks back bonds. Atoms other than H, N, O, S and halogens that lie over 1.2 Å from the starting places that they best match: 1 Mo (up to 2.6 Å; 1 lifted by over 1.5 Å, and at most 2.6). New bonds among the surface's own atoms: 6 Mo–O.", "reaction_energies_eV (negative is downhill)": [{"reaction": "1/2 F₂(g) → F(surface)", "mean_from_the_starting_surface": {"r²SCAN+rVV10": -3.72, "RPBE": -3.02, "rev-vdW-DF2": -3.42}, "methods_on_its_sign": "they agree", "mean_from_8_to_12_in_the_cell": {"r²SCAN+rVV10": -2.98, "RPBE": -2.49, "rev-vdW-DF2": -2.77}}, {"reaction": "F(g) → F(surface)", "mean_from_the_starting_surface": {"r²SCAN+rVV10": -4.58, "RPBE": -4.0, "rev-vdW-DF2": -4.6}, "methods_on_its_sign": "they agree"}, {"reaction": "HF(g) → F(surface) + 1/2 H₂(g)", "mean_from_the_starting_surface": {"r²SCAN+rVV10": -0.9, "RPBE": -0.32, "rev-vdW-DF2": -0.71}, "methods_on_its_sign": "they agree"}], "taking_off_an_atom": {"about": "The energy to take one atom of the surface into the gas, alone or with ligands from within 5 Å. PET-MAD-S ranked up to 12 unlike atoms that have enough within that reach, mostly with only their own and the nearest others, and DFT relaxed what the easiest of those left behind. That had no further search, so each value is an upper bound on its reaction's energy in this cell. A lone atom was taken from a modified site. Bonds and moves are net changes, since a like atom can drop into the hole. Only these products were tried.", "from_this_surface": [{"leaves_as": "MoF₃(g)", "its_unpaired_electrons_in_r²SCAN+rVV10": 3, "energy_eV": {"r²SCAN+rVV10": 2.53, "RPBE": 1.2, "rev-vdW-DF2": 2.43}, "methods_on_the_sign": "they agree", "bonds_cut": {"Mo–F": 2, "Mo–O": 1}, "net_bonds_gained_by_the_rest": {"Mo–Mo": -1}, "its_ligands": "It had 3 of its 3 ligands already.", "atoms_tried": 12, "largest_move_of_the_rest_Å": 0.51}, {"leaves_as": "MoO₂F₂(g)", "its_unpaired_electrons_in_r²SCAN+rVV10": 0, "energy_eV": {"r²SCAN+rVV10": 1.81, "RPBE": -0.58, "rev-vdW-DF2": 1.16}, "methods_on_the_sign": "they disagree, though the two with dispersion agree", "bonds_cut": {"Mo–O": 7, "Mo–F": 3}, "net_bonds_gained_by_the_rest": {"Mo–F": 2}, "its_ligands": "It had 3 of its 4 ligands, and took 1 from other atoms.", "atoms_tried": 12, "largest_move_of_the_rest_Å": 2.9}, {"leaves_as": "MoOF₄(g)", "its_unpaired_electrons_in_r²SCAN+rVV10": 0, "energy_eV": {"r²SCAN+rVV10": 2.61, "RPBE": 0.23, "rev-vdW-DF2": 1.82}, "methods_on_the_sign": "they agree", "bonds_cut": {"Mo–F": 3, "Mo–O": 2}, "its_ligands": "It had 5 of its 5 ligands already.", "atoms_tried": 12, "largest_move_of_the_rest_Å": 0.16}], "from_the_starting_surface": [{"leaves_as": "Mo(g)", "its_unpaired_electrons_in_r²SCAN+rVV10": 6, "energy_eV": {"r²SCAN+rVV10": 7.58, "RPBE": 6.87, "rev-vdW-DF2": 8.26}, "methods_on_the_sign": "they agree", "bonds_cut": {"Mo–Mo": 6, "Mo–O": 1}, "atoms_tried": 2, "largest_move_of_the_rest_Å": 0.36}]}, "the_modified_layer": {"about": "All in r²SCAN+rVV10, as means over each group. For the surface's own atoms, two numbers are the values before and after the modification. Bonds are judged by distance. A back bond joins two of the starting surface's atoms, other than H and terminal groups, and counts as broken once it's 25% longer or another atom has gone into it. ICOHP (more negative for a stronger covalent bond, and not a bond energy) and the bond order ICOBI come from our DFT code's own, still provisional projection, and compare only between bonds of the same elements. Bader's charges are left out where their basins are in doubt. Löwdin's depend on the projection, and show only trends.", "added_atoms": [{"atoms": "7 F, bonded to 3 Mo", "height_over_those_Å": 1.42, "Bader_charge_e": -0.68, "Löwdin_charge_e": -0.45, "F–Mo": {"length_Å": 2.192, "range_Å": [2.06, 2.33], "ICOHP_eV": -2.01, "ICOBI": 0.22}}, {"atoms": "3 F, bonded to 1 Mo", "height_over_those_Å": 0.9, "Bader_charge_e": -0.57, "Löwdin_charge_e": -0.39, "F–Mo": {"length_Å": 1.841, "ICOHP_eV": -6.13, "ICOBI": 0.83}}, {"atoms": "2 F, bonded to 3 Mo, with at least one of those over 0.6 Å above it", "height_over_those_Å": 0.63, "Bader_charge_e": -0.72, "Löwdin_charge_e": -0.5, "F–Mo": {"length_Å": 2.204, "range_Å": [2.1, 2.29], "ICOHP_eV": -2.02, "ICOBI": 0.21}}], "lowest_and_highest_added_atom_over_the_starting_top_Å": [0.1, 2.42], "mean_distance_to_the_nearest_like_added_atom_Å": {"F": 2.66}, "the_surface's_atoms": [{"atoms": "7 Mo, bonded to 1 F of the added atoms", "rise_Å": -0.03, "Bader_charge_e": [0.55, 0.87], "change_of_Löwdin_charge_e": 0.22, "back_bonds_an_atom": {"before": 7.7, "kept": 7.4, "broken": 0.3, "new": {"O": 0.3}}, "kept_back_bonds": {"to": "Mo, O", "length_Å": [2.563, 2.565], "ICOHP_eV": [-2.41, -2.3], "ICOBI": [0.523, 0.493]}}, {"atoms": "6 Mo, bonded to 2 F of the added atoms", "rise_Å": 0.0, "Bader_charge_e": [0.45, 0.8], "change_of_Löwdin_charge_e": 0.26, "back_bonds_an_atom": {"before": 7.3, "kept": 7.0, "broken": 0.3, "new": {"Mo": 0.2}}, "kept_back_bonds": {"to": "Mo, O", "length_Å": [2.603, 2.609], "ICOHP_eV": [-2.35, -2.2], "ICOBI": [0.537, 0.495]}}, {"atoms": "2 Mo, bonded to 3 F of the added atoms", "rise_Å": 0.05, "Bader_charge_e": [0.37, 0.77], "change_of_Löwdin_charge_e": 0.32, "back_bonds_an_atom": {"before": 7.0, "kept": 5.5, "broken": 1.5, "new": {"O": 0.5, "Mo": 0.5}}, "kept_back_bonds": {"to": "Mo", "length_Å": [2.722, 2.718], "ICOHP_eV": [-1.99, -1.93], "ICOBI": [0.526, 0.52]}}, {"atoms": "1 lifted Mo, bonded to 5 F of the added atoms", "rise_Å": 2.58, "Bader_charge_e": [0.62, 2.68], "change_of_Löwdin_charge_e": 1.38, "size_of_the_Hirshfeld_moment_μB": [0, 0.99], "back_bonds_an_atom": {"before": 8.0, "kept": 1.0, "broken": 7.0}, "kept_back_bonds": {"to": "O", "length_Å": [2.049, 1.823], "ICOHP_eV": [-3.59, -7.4], "ICOBI": [0.467, 1.097]}}], "broken_back_bonds_in_the_cell": 10, "the_cell's_net_and_summed_absolute_moments_μB": {"after": [1.22, 1.4]}}, "levels_eV": {"work_function_before_and_after": {"r²SCAN+rVV10": [5.17, 6.14], "RPBE": [4.89, 5.77], "rev-vdW-DF2": [5.33, 6.13]}, "its_change": {"r²SCAN+rVV10": 0.97, "RPBE": 0.88, "rev-vdW-DF2": 0.81}}, "other_structures": {"others_that_r²SCAN+rVV10_relaxed_to_within_0.01_to_0.2_eV_a_cell": 1, "some_with_other_sites_or_bonds (which needn't be the next lowest)": [{"r²SCAN+rVV10_energy_above_this_one_eV_a_cell": 0.19, "added_atoms": "7 F bonded to 3 Mo; 3 F bonded to 1 Mo; 2 F bonded to 2 Mo. Broken bonds of the surface's own: 8. New ones: 9."}, {"r²SCAN+rVV10_energy_above_this_one_eV_a_cell": 0.36, "added_atoms": "4 F bonded to 2 Mo; 3 F bonded to 1 Mo; 3 F bonded to 3 Mo; 1 F bonded to 2 Mo, with at least one of those over 0.6 Å above it; 1 F bonded to 3 Mo, with at least one of those over 0.6 Å above it. Broken bonds of the surface's own: 10. New ones: 5."}]}, "structure": {"about": "Relaxed in r²SCAN+rVV10, in Cartesian Å, and without its 32 deepest atoms.", "cell": [[10.891, 0.0, 0.0], [-3.63, 10.268, 0.0], [0.0, 0.0, 27.0]], "added": ["F 5.18 9.54 12.24", "F 3.62 7.32 12.23", "F 6.44 7.07 12.08", "F 4.87 6.04 10.19", "F 9.60 1.02 10.14", "F 6.83 8.82 10.14", "F 1.40 0.99 10.13", "F -0.51 6.11 10.10", "F 5.93 3.61 10.09", "F 2.23 6.01 10.09", "F 4.07 0.93 10.05", "F 7.61 6.18 9.91"], "others": ["Mo 5.05 7.97 11.28", "O -1.39 8.68 9.87", "O 3.14 3.48 9.86", "O 8.56 3.64 9.83", "O 0.39 3.57 9.83", "O 6.79 0.93 9.82", "O 1.39 8.66 9.82", "O 4.24 8.57 9.76", "Mo 7.19 2.61 8.72", "Mo 5.38 0.02 8.69", "Mo 10.79 0.18 8.68", "Mo 2.57 0.04 8.68", "Mo 6.06 5.19 8.67", "Mo 0.71 5.21 8.67", "Mo 1.72 2.64 8.67", "Mo -0.07 7.79 8.67", "Mo 8.07 7.95 8.66", "Mo 9.86 2.67 8.66", "Mo 3.45 5.11 8.66", "Mo 4.42 2.64 8.62", "Mo 8.94 5.21 8.62", "Mo 8.13 0.12 8.58", "Mo 2.61 7.68 8.57", "O 6.21 7.14 7.97", "Mo 6.32 9.00 6.52", "Mo 4.52 6.46 6.52", "Mo 3.62 1.29 6.47", "Mo 5.43 3.86 6.47", "Mo -1.83 9.01 6.46", "Mo 8.14 3.86 6.46", "Mo 3.60 9.00 6.45", "Mo 2.70 3.87 6.45", "Mo -0.02 3.87 6.45", "Mo 0.88 1.30 6.45", "Mo 0.88 9.01 6.44", "Mo 1.81 6.43 6.44", "Mo 6.33 1.30 6.44", "Mo -0.93 6.45 6.43", "Mo 9.05 1.29 6.43", "Mo 7.32 6.38 6.42"]}, "run_times": ["r²SCAN+rVV10 relaxation of the starting surface in our DFT code, with other functionals' single points (72 atoms): 2,544 s on 16 vCPUs (Intel Xeon).", "r²SCAN+rVV10 relaxations of a gas in our DFT code, with other functionals' single points, 8 runs (1 to 6 atoms): 29 to 3,487 s each on 8 vCPUs (AMD EPYC, Intel Xeon).", "relaxations with the treatment undone, on the learned potential PET-MAD-S (1.6): 20 s on 32 vCPUs (AMD EPYC 9755).", "r²SCAN+rVV10 relaxations of the surfaces that products leave behind, in our DFT code, with other functionals' single points, 2 runs (71 to 80 atoms): 2,763 to 5,343 s each on 32 vCPUs (Intel Xeon).", "basin hopping on the learned potentials PET-MAD-XS and PET-MAD-S (1.6), 2 runs (84 atoms): 1,029 to 1,372 s each on 16 vCPUs (AMD EPYC, Intel Xeon).", "random changes to structures, with no calculation: 7 s on 4 vCPUs (Intel Xeon).", "relaxations with a learned potential, and not DFT, 5 runs (84 atoms): 1 to 19 s each on one shared H100.", "r²SCAN+rVV10 relaxations of a coverage's candidates in our DFT code, with other functionals' single points, 2 runs (84 atoms): 7,498 to 10,534 s each on 32 vCPUs (Intel Xeon).", "a look for atoms to remove, on the learned potential PET-MAD-S (1.6): 50 s on 32 vCPUs (AMD EPYC 9755)."]}